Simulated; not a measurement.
{"formula": "K3Mn2Br2F5", "space_group": "I4/mmm", "property": "band gap", "method": {"name": "HSE06, without phonons or spin–orbit coupling", "program": "dft"}, "notes": ["Whether the gap is direct is judged in the zone of the magnetic cell, which is twice as large as the crystal's primitive cell and folds its bands.", "Excitations within a partly filled d shell can absorb light far below this gap.", "The remaining notes are on the crystal's structure and ground state.", "r²SCAN+U can choose the wrong magnetic order, or give one to a crystal that really has none."], "structure": {"cell": {"a": 4.321, "c": 24.413}, "sites": [["K", "2a", 0, 0, 0], ["K", "4e", 0, 0, 0.1617], ["Mn", "4e", 0, 0, 0.4152], ["Br", "4e", 0, 0, 0.3062], ["F", "2b", 0, 0, 0.5], ["F", "8g", 0, 0.5, 0.0816]], "relaxed_in": "r²SCAN+U (U = 1.7 eV on Mn)", "starting_structure": "a calculated one from the Alexandria database"}, "values": {"band_gap_eV": 5.22, "gap_type": "indirect", "least_direct_gap_eV": 5.45, "sizes_of_the_largest_moments_within_atomic_spheres_μB": {"Mn": 4.2}}, "ground_state": {"method": "r²SCAN+U", "program": "dft", "energy_above_hull_meV_per_atom": 20, "band_gap_eV": 4.39, "magnetic_order": "antiferromagnetic"}, "notes_on_the_results": {"on_the_method": {"known_error": "We have no test on such salts of divalent manganese, and in our tests on ten ionic halides without moments, to which it gave 4 to 6 eV, HSE06 was 1.1 to 2.6 eV narrower than the measured band gap."}}, "run_times": {"this_property": ["HSE06 single point with band energies (24 atoms, 15 k-points, bands at 6 k-points, spin-polarised): 38 s on 16 vCPUs (Intel Xeon)."]}}